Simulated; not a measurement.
{"formula": "Nb5VRh2", "space_group": "P-4m2", "property": "magnetic ordering temperature, exchange couplings and magnons", "method": {"name": "r²SCAN linear response, with a classical Monte Carlo", "program": "The DFT code and UppASD 6.0.2"}, "notes": ["The spins are turned slightly, with all the electrons free to relax, and the energy is mapped on E = −Σ J e·e over pairs of unit vectors, so a positive J favours parallel spins.", "The model leaves out anisotropy, which can hold a collinear order against a small gain.", "The Curie–Weiss temperature is much rougher than an ordering temperature, and can have the wrong sign where couplings compete.", "A coupling's neighbours are the number of such pairs that an atom of its first site has, on average.", "An element's sites are numbered as they come in the structure.", "The remaining notes are on the crystal's structure and ground state.", "r²SCAN can give a metal moments that are too large, or that the real one lacks, and can choose the wrong order."], "caution": "Some of these results are doubtful; see the notes after them.", "values": {"curie_temperature_K": null, "mean_field_temperature_K": null, "curie_weiss_temperature_K": 16, "model_keeps_the_order": false, "magnon_bandwidth_meV": null, "mean_spins_with_what_they_induce_μB": {"V": 0.52}, "chief_couplings": [{"pair": "V–V", "distance_Å": 5.06, "neighbours": 2, "J_meV": -1.99}, {"pair": "V–V", "distance_Å": 5.1, "neighbours": 4, "J_meV": 1.26}, {"pair": "V–V", "distance_Å": 7.19, "neighbours": 8, "J_meV": 0.96}, {"pair": "V–V", "distance_Å": 7.22, "neighbours": 4, "J_meV": 2.06}, {"pair": "V–V", "distance_Å": 10.13, "neighbours": 2, "J_meV": -6.35}, {"pair": "V–V", "distance_Å": 15.19, "neighbours": 2, "J_meV": -2.52}]}, "structure": {"cell": {"a": 5.104, "c": 5.064}, "sites": [["Nb", "1a", 0, 0, 0], ["Nb", "4k", 0.249, 0.5, 0.2554], ["V", "1d", 0, 0, 0.5], ["Rh", "2g", 0, 0.5, 0.7533]], "relaxed_in": "r²SCAN", "starting_structure": "a calculated one from the Open Quantum Materials Database"}, "ground_state": {"method": "r²SCAN", "program": "dft", "energy_above_hull_meV_per_atom": 29, "magnetic_order": "ferromagnetic", "kind_of_order_is_decided_in_this_method": false}, "notes_on_the_results": {"notes": ["In this calculation it is a metal. The moment on Nb1 (0.12 μB) counts as induced, and not as a spin. Induced moments are by Hirshfeld's partitioning.", "All of one atom's couplings add up to: V +4.22 meV. The model fades them out between 12 and 24 Å, and each sum is of the faded ones, though the chief couplings are given whole. Couplings that aren't listed change these sums markedly.", "Cooled in UppASD, the model ends in a spiral with a period of about 25 Å, 12 meV per spin below this order. That gain is 84.8% of the cooled state's energy. In that state the V–V pairs at 10.13 Å that are parallel in this order have a mean cosine of −0.81, and the V–V pairs at 15.19 Å that are parallel in this order have a mean cosine of −0.81.", "In a classical Monte Carlo (UppASD) the cooled state orders at 83 K, against 102 K in mean field. Since that state isn't the collinear order that was calculated, neither of its temperatures is given as a value. Couplings from small turns may not hold so far from the calculated order, so they suggest only that turning some spins would lower it. Moments this small change their size as they turn, which the model leaves out, so the temperatures may be wrong by a factor of two or more.", "The response is on a k-mesh of 686 points, with a smearing of 0.1 eV.", "A metal's distant couplings converge slowly. In our test on 142 metals of up to 16 atoms, by the force theorem, a k-mesh 1.5 times as fine, with the couplings faded out by 36 Å, changed the mean-field temperature by a median 1%. It changed those stiffnesses and magnon speeds that we would give as values by a median 3%, and one in ten by over 14%, and it reversed the order's stability against small turns in 9 of the metals.", "The remaining notes are on the crystal's structure and ground state.", "The magnetic order is undecided, since the lowest states are too close to rank with confidence."]}, "run_times": {"this_property": ["r²SCAN single point (8 atoms, 108 k-points, spin-polarised, light settings): 16 s on 4 vCPUs (Intel Xeon).", "r²SCAN single point with exchange couplings (8 atoms, 686 k-points, spin-polarised): 9.2 min on 16 vCPUs (Intel Xeon).", "UppASD, classical Heisenberg Monte Carlo temperature scan with the model's ground state (1 spin and 230 couplings per cell, supercells of some thousands of spins): 4.5 min on 2 vCPUs (AMD EPYC).", "Together these used 2.6 vCPU-hours."]}}